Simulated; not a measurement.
{"material": "Ti₃Cu₄ on Ge(111)", "family": "metallic compounds on silicon and germanium", "design": {"semiconductor": "Ge", "face": "(111)", "contact": "Ti3Cu4"}, "name": "Ti₃Cu₄ on Ge(111)", "semiconductor": "Ge", "semiconductor_face": "(111)", "contact": "Ti3Cu4", "contact_structure": "relaxed from COD 1525233", "contact_space_group": "I4/mmm", "spin": "none, so any magnetic order is left out", "terminating_element": null, "segregated_element": null, "method": "Periodic cells of alternating semiconductor and contact, each with two interfaces and its own orientation of the contact, which takes the strain. The learned potential PET-MAD chose each cell's endings and arrangement. Our DFT code then relaxed all but the semiconductor's middle in r²SCAN (PAW, 480 eV). A barrier joins r²SCAN's Fermi level to the bulk's HSE06 band edges through the electrostatic potential in that middle, with spin–orbit coupling in the valence edge. It and the interface energy are means of the cell's two interfaces. The interface energy is against the bulk semiconductor and the strained contact, whose strain energy is the learned potential's, at the chemical potentials given, which are in the middle of any range that is left free, and against the pure element for any added atoms. That with no reservoir has each cell at the potentials that favour it least, of those that the two crystals allow. A relaxation has settled once its forces are under 0.12 eV/Å and the next step promises under 0.03 eV, or once they are under 0.35 eV/Å and two steps have gained under 0.03 eV.", "check_against_measurements": {"summary": "This method failed its comparison with measurements on such contacts. Against published barriers of 12 compound contacts on Si and Ge, half of them sputtered nitrides and most with one reading, it was 0.30 eV off (root mean square). The difference between two contacts was 0.36 eV off, which is worse than the 0.26 eV of predicting none, and had the right sign in only 7 of 18 pairs that differ by 0.2 eV or more. Three of the nitrides, including the worst miss, had an amorphous layer at the interface, which the calculation lacks, but it fails without them too. SiGe and interface energies are unchecked. So these values are this method's, and aren't known to be a real contact's.", "properties": {}}, "known_limit": "In the comparison with measurements, six of the seven contacts on Ge whose electron barriers were calculated under 0.35 eV measure 0.49 to 0.60 eV. So a low calculated electron barrier on Ge, or a high one for holes, is probably not a real contact's.", "notes": ["every interface is clean and at 0 K; the search lets the outer 3 to 4 Å of each crystal mix, which for a reactive metal can take up most or all of the contact, as that may be only 11 Å thick", "the search is short and can miss the lowest arrangement, and the barriers have no image lowering or band bending", "the k-mesh is shifted to leave out the zone's centre, so states at a band's very edge aren't sampled; a negative barrier means that the Fermi level lies in the band, and its size is rough", "VASP supplied the band edges' small steps from the k-mesh to the true extrema, and the spin–orbit shift"], "caution": "Some of these results are doubtful; see the notes after them.", "electron_barrier_eV": 0.43, "hole_barrier_eV": 0.22, "hse06_band_gap_eV": 0.65, "interface_energy_J_per_m2": -0.28, "interface_energy_with_no_reservoir_J_per_m2": 0.04, "values_are": "means over the cells", "cells_without_a_result": 0, "barrier_standard_error_eV": 0.14, "barrier_standard_error_is": "from the 0.14 eV by which such a contact's cells usually scatter", "chemical_potentials_against_the_elements_eV": {"Ge": 0.0, "Ti": -0.16, "Cu": -0.12}, "cells": [{"contact_face": "(001)", "contact_strains_percent": [2.5, -6.6], "area_angstrom2": 111.6, "formula": "Cu48Ge122Ti63", "electron_barrier_eV": 0.43, "hole_barrier_eV": 0.22, "interface_energy_J_per_m2": -0.28, "depth_of_the_deepest_atom_whose_bonding_differs_from_the_bulks_angstrom": 4.1, "k_mesh": [4, 2, 1], "largest_force_eV_per_angstrom": 0.072, "relaxation_settled": true, "thickest_mixed_layer_angstrom": 3.4, "contact_atoms": 111, "contact_atoms_over_3.6_angstrom_from_the_semiconductors": 58, "structure_from_the_learned_potential": {"lattice_angstrom": [[0.0, 6.951, 0.0], [-16.053, 0.0, 0.0], [-4.613, 2.16, 38.101]], "species": ["Cu", "Cu", "Cu", "Cu", "Cu", "Cu", "Cu", "Cu", "Cu", "Cu", "Cu", "Cu", "Ti", "Ti", "Ti", "Ti", "Ti", "Ti", "Ti", "Ti", "Ti", "Ti", "Ti", "Ti", "Ge", "Ge", "Ti", "Ti", "Ti", "Ti", "Ti", "Ti", "Ti", "Ti", "Ge", "Ti", "Ge", "Ge", "Ge", "Ti", "Ge", "Ge", "Ge", "Ti", "Ti", "Ge", "Ge", "Ti", "Ge", "Ti", "Ge", "Ge", "Ge", "Ge", "Ge", "Ge", "Ge", "Ge", "Ge", "Ge", "Ge", "Ge", "Ge", "Ge", "Ge", "Ge", "Ge", "Ge", "Ge", "Ge", "Ge", "Ge", "Ge", "Ge", "Ge", "Ge", "Ge", "Ge", "Ge", "Ge", "Ge", "Ge", "Ge", "Ge", "Ge", "Ge", "Ge", "Ge", "Ge", "Ge", "Ge", "Ge", "Ge", "Ge", "Ge", "Ge", "Ge", "Ge", "Ge", "Ge", "Ge", "Ge", "Ge", "Ge", "Ge", "Ge", "Ge", "Ge", "Ge", "Ge", "Ge", "Ge", "Ge", "Ge", "Ge", "Ge", "Ge", "Ge", "Ge", "Ge", "Ge", "Ge", "Ge", "Ge", "Ge", "Ge", "Ge", "Ge", "Ge", "Ge", "Ge", "Ge", "Ge", "Ge", "Ge", "Ge", "Ge", "Ge", "Ge", "Ge", "Ge", "Ge", "Ge", "Ge", "Ge", "Ge", "Ti", "Ti", "Ge", "Ge", "Ge", "Ti", "Ge", "Ge", "Ge", "Ge", "Ge", "Ge", "Ti", "Ge", "Ge", "Ti", "Ti", "Ti", "Ti", "Ti", "Ti", "Ti", "Ti", "Ti", "Ge", "Ge", "Ge", "Ti", "Ti", "Ti", "Ti", "Ti", "Ti", "Ti", "Ti", "Ti", "Ti", "Ti", "Ti", "Cu", "Cu", "Cu", "Cu", "Cu", "Cu", "Cu", "Cu", "Cu", "Cu", "Cu", "Cu", "Cu", "Cu", "Cu", "Cu", "Cu", "Cu", "Cu", "Cu", "Cu", "Cu", "Cu", "Cu", "Ti", "Ti", "Ti", "Ti", "Ti", "Ti", "Ti", "Ti", "Ti", "Ti", "Ti", "Ti", "Cu", "Cu", "Cu", "Cu", "Cu", "Cu", "Cu", "Cu", "Cu", "Cu", "Cu", "Cu"], "cartesian_positions_angstrom": [[-7.737, 5.15, -16.404], [-6.716, 2.464, -16.37], [-5.213, 6.502, -16.339], [-9.269, 1.14, -16.35], [-11.769, 6.855, -16.342], [-14.793, 5.944, -16.28], [-3.721, 3.62, -16.265], [-15.795, 1.703, -16.252], [-13.28, 2.933, -16.24], [-10.89, 4.2, -16.241], [-2.486, 0.684, -16.141], [-1.271, 4.866, -16.136], [-8.711, 3.294, -14.994], [-7.307, 0.243, -14.966], [-4.554, 1.571, -14.929], [-15.293, 3.806, -14.895], [-11.216, 2.002, -14.918], [-5.838, 4.521, -14.854], [-1.841, 2.735, -14.747], [-13.919, 0.865, -14.719], [-9.851, 6.06, -14.696], [-3.302, 5.653, -14.63], [-12.733, 5.079, -14.608], [-0.444, 6.813, -14.482], [-6.659, 2.408, -13.582], [-11.854, 0.208, -13.139], [-13.069, 2.766, -13.139], [-10.634, 3.978, -13.099], [-2.541, 0.854, -12.914], [-9.02, 1.295, -12.922], [-1.379, 4.731, -12.832], [-7.881, 4.872, -12.877], [-5.634, 6.981, -12.86], [-4.214, 3.277, -12.76], [-14.716, 4.984, -12.772], [-15.865, 2.243, -12.633], [-3.576, 5.679, -11.928], [-0.469, 6.87, -11.636], [-10.004, 6.124, -11.672], [-13.969, 0.294, -11.574], [-1.897, 2.88, -11.109], [-5.826, 4.767, -11.186], [-9.117, 3.188, -11.079], [-12.432, 5.021, -11.177], [-11.357, 1.71, -11.016], [-7.586, 6.828, -10.978], [-4.255, 1.218, -10.881], [-6.62, 2.353, -10.891], [-13.923, 2.76, -10.755], [-15.837, 4.594, -10.374], [-12.152, 6.944, -8.976], [-15.988, 6.942, -8.856], [-9.993, 3.425, -8.707], [-2.005, 3.397, -8.667], [-6.007, 3.58, -8.664], [-3.974, 0.116, -8.635], [-7.975, -0.016, -8.548], [-13.982, 3.452, -8.427], [-10.093, 1.099, -7.88], [-11.948, 4.702, -7.849], [-3.977, 4.688, -7.844], [-14.018, 1.058, -7.773], [-1.912, 1.109, -7.785], [-5.986, 1.212, -7.745], [-8.019, 4.611, -7.753], [-0.02, 4.645, -7.753], [-6.02, 1.158, -5.325], [-8.027, 4.634, -5.325], [-2.007, 1.158, -5.325], [-4.013, 4.634, -5.325], [-14.047, 1.158, -5.325], [0.0, 4.634, -5.325], [-10.033, 1.158, -5.325], [-12.04, 4.634, -5.325], [-4.013, 2.317, -4.506], [-6.02, 5.793, -4.506], [0.0, 2.317, -4.506], [-2.007, 5.793, -4.506], [-12.04, 2.317, -4.506], [-14.047, 5.793, -4.506], [-8.027, 2.317, -4.506], [-10.033, 5.793, -4.506], [-4.013, 2.317, -2.048], [-6.02, 5.793, -2.048], [0.0, 2.317, -2.048], [-2.007, 5.793, -2.048], [-12.04, 2.317, -2.048], [-14.047, 5.793, -2.048], [-8.027, 2.317, -2.048], [-10.033, 5.793, -2.048], [-2.007, 3.476, -1.229], [-4.013, 6.951, -1.229], [-14.047, 3.476, -1.229], [0.0, 6.951, -1.229], [-10.033, 3.476, -1.229], [-12.04, 6.951, -1.229], [-6.02, 3.476, -1.229], [-8.027, 6.951, -1.229], [-2.007, 3.476, 1.229], [-4.013, 6.951, 1.229], [-14.047, 3.476, 1.229], [0.0, 6.951, 1.229], [-10.033, 3.476, 1.229], [-12.04, 6.951, 1.229], [-6.02, 3.476, 1.229], [-8.027, 6.951, 1.229], [0.0, 4.634, 2.048], [-2.007, 1.158, 2.048], [-12.04, 4.634, 2.048], [-14.047, 1.158, 2.048], [-8.027, 4.634, 2.048], [-10.033, 1.158, 2.048], [-4.013, 4.634, 2.048], [-6.02, 1.158, 2.048], [0.0, 4.634, 4.506], [-2.007, 1.158, 4.506], [-12.04, 4.634, 4.506], [-14.047, 1.158, 4.506], [-8.027, 4.634, 4.506], [-10.033, 1.158, 4.506], [-4.013, 4.634, 4.506], [-6.02, 1.158, 4.506], [-14.047, 5.793, 5.325], [0.0, 2.317, 5.325], [-10.033, 5.793, 5.325], [-12.04, 2.317, 5.325], [-6.02, 5.793, 5.325], [-8.027, 2.317, 5.325], [-2.007, 5.793, 5.325], [-4.013, 2.317, 5.325], [-6.006, 5.811, 7.719], [-8.046, 2.327, 7.757], [-2.014, 5.696, 7.758], [-10.038, 5.947, 7.782], [-12.044, 2.304, 7.812], [-14.107, 5.884, 7.8], [-0.068, 2.29, 7.829], [-3.994, 2.221, 7.854], [-14.108, 3.543, 8.576], [-5.98, 3.519, 8.597], [-3.98, 6.803, 8.65], [-7.948, -0.009, 8.706], [-0.142, 6.95, 8.716], [-2.043, 3.419, 8.742], [-10.026, 3.663, 8.734], [-12.082, 6.872, 8.915], [-8.179, 2.396, 10.347], [-11.961, 2.525, 10.422], [-10.166, 0.746, 10.743], [-13.728, 4.514, 10.826], [-6.21, 4.474, 10.895], [-8.376, 5.991, 11.092], [-3.66, 6.112, 11.044], [-0.953, 0.156, 11.132], [-2.174, 3.18, 11.266], [-13.941, 1.149, 11.367], [-9.989, 4.052, 11.458], [-5.41, 1.974, 11.585], [-11.871, 6.032, 11.627], [-15.879, 4.093, 11.985], [-7.56, 1.069, 12.494], [-5.702, 6.308, 12.804], [-7.469, 3.529, 12.953], [-3.171, 1.109, 12.855], [-4.341, 3.957, 12.893], [-14.95, 6.323, 12.926], [-1.835, 5.37, 12.95], [-10.126, 1.908, 13.095], [-0.346, 1.875, 13.033], [-13.661, 3.191, 13.129], [-12.528, 0.678, 13.556], [-11.305, 4.361, 13.668], [-8.268, 5.753, 13.801], [-5.325, 1.899, 14.515], [-15.828, 4.226, 14.71], [-2.428, 3.044, 14.76], [-10.477, 6.59, 14.94], [-3.805, 6.027, 14.868], [-13.26, 5.459, 14.976], [-1.225, 0.213, 14.914], [-7.908, 1.014, 15.07], [-14.535, 1.281, 15.048], [-6.234, 4.73, 15.073], [-9.275, 3.76, 15.136], [-11.899, 2.473, 15.259], [-3.422, 1.198, 16.281], [-1.787, 5.051, 16.3], [-4.25, 3.805, 16.326], [-5.841, 6.953, 16.375], [-0.395, 2.21, 16.354], [-15.4, 6.233, 16.42], [-13.962, 3.396, 16.454], [-7.333, 2.978, 16.543], [-8.22, 5.727, 16.514], [-11.406, 4.669, 16.579], [-9.869, 1.672, 16.566], [-12.34, 0.345, 16.576], [-3.83, 5.976, 17.542], [-2.33, 3.004, 17.634], [-1.4, 0.252, 17.558], [-6.21, 4.823, 17.709], [-5.346, 2.063, 17.617], [-10.253, 6.501, 17.721], [-9.336, 3.827, 17.771], [-7.794, 0.882, 17.756], [-13.47, 5.441, 17.76], [-11.9, 2.538, 17.812], [-15.941, 4.209, 17.694], [-14.419, 1.234, 17.681], [-5.787, 6.92, 19.133], [-4.35, 3.94, 19.126], [-3.29, 1.093, 19.037], [-8.302, 5.734, 19.15], [-7.188, 2.941, 19.201], [-12.436, 0.403, 19.123], [-11.303, 4.625, 19.174], [-9.822, 1.694, 19.147], [-15.442, 6.305, 19.131], [-13.938, 3.325, 19.127], [-1.886, 5.118, 19.092], [-0.445, 2.118, 19.102], [-3.868, 6.008, 20.588], [-2.332, 3.012, 20.584], [-1.439, 0.229, 20.593], [-6.289, 4.87, 20.658], [-5.259, 2.008, 20.564], [-10.291, 6.542, 20.534], [-9.235, 3.806, 20.553], [-7.803, 0.886, 20.59], [-13.492, 5.443, 20.509], [-11.866, 2.507, 20.502], [-15.927, 4.214, 20.538], [-14.377, 1.199, 20.566]]}, "structure_relaxed_in_r2scan": {"lattice_angstrom": [[0.0, 6.951, 0.0], [-16.053, 0.0, 0.0], [-4.625, 2.159, 38.112]], "species": ["Cu", "Cu", "Cu", "Cu", "Cu", "Cu", "Cu", "Cu", "Cu", "Cu", "Cu", "Cu", "Ti", "Ti", "Ti", "Ti", "Ti", "Ti", "Ti", "Ti", "Ti", "Ti", "Ti", "Ti", "Ge", "Ge", "Ti", "Ti", "Ti", "Ti", "Ti", "Ti", "Ti", "Ti", "Ge", "Ti", "Ge", "Ge", "Ge", "Ti", "Ge", "Ge", "Ge", "Ti", "Ti", "Ge", "Ge", "Ti", "Ge", "Ti", "Ge", "Ge", "Ge", "Ge", "Ge", "Ge", "Ge", "Ge", "Ge", "Ge", "Ge", "Ge", "Ge", "Ge", "Ge", "Ge", "Ge", "Ge", "Ge", "Ge", "Ge", "Ge", "Ge", "Ge", "Ge", "Ge", "Ge", "Ge", "Ge", "Ge", "Ge", "Ge", "Ge", "Ge", "Ge", "Ge", "Ge", "Ge", "Ge", "Ge", "Ge", "Ge", "Ge", "Ge", "Ge", "Ge", "Ge", "Ge", "Ge", "Ge", "Ge", "Ge", "Ge", "Ge", "Ge", "Ge", "Ge", "Ge", "Ge", "Ge", "Ge", "Ge", "Ge", "Ge", "Ge", "Ge", "Ge", "Ge", "Ge", "Ge", "Ge", "Ge", "Ge", "Ge", "Ge", "Ge", "Ge", "Ge", "Ge", "Ge", "Ge", "Ge", "Ge", "Ge", "Ge", "Ge", "Ge", "Ge", "Ge", "Ge", "Ge", "Ge", "Ge", "Ge", "Ge", "Ge", "Ti", "Ti", "Ge", "Ge", "Ge", "Ti", "Ge", "Ge", "Ge", "Ge", "Ge", "Ge", "Ti", "Ge", "Ge", "Ti", "Ti", "Ti", "Ti", "Ti", "Ti", "Ti", "Ti", "Ti", "Ge", "Ge", "Ge", "Ti", "Ti", "Ti", "Ti", "Ti", "Ti", "Ti", "Ti", "Ti", "Ti", "Ti", "Ti", "Cu", "Cu", "Cu", "Cu", "Cu", "Cu", "Cu", "Cu", "Cu", "Cu", "Cu", "Cu", "Cu", "Cu", "Cu", "Cu", "Cu", "Cu", "Cu", "Cu", "Cu", "Cu", "Cu", "Cu", "Ti", "Ti", "Ti", "Ti", "Ti", "Ti", "Ti", "Ti", "Ti", "Ti", "Ti", "Ti", "Cu", "Cu", "Cu", "Cu", "Cu", "Cu", "Cu", "Cu", "Cu", "Cu", "Cu", "Cu"], "cartesian_positions_angstrom": [[-7.722, 5.208, -16.32], [-6.649, 2.536, -16.323], [-5.208, 6.494, -16.35], [-9.276, 1.199, -16.344], [-11.839, 6.897, -16.372], [-14.735, 5.914, -16.318], [-3.751, 3.596, -16.273], [-15.845, 1.716, -16.274], [-13.267, 2.956, -16.244], [-10.84, 4.196, -16.261], [-2.5, 0.72, -16.208], [-1.208, 4.813, -16.2], [-8.692, 3.337, -14.959], [-7.304, 0.316, -14.939], [-4.581, 1.541, -14.921], [-15.295, 3.775, -14.887], [-11.22, 2.02, -14.908], [-5.733, 4.633, -14.639], [-1.868, 2.703, -14.715], [-13.944, 0.867, -14.724], [-9.91, 6.123, -14.738], [-3.201, 5.645, -14.783], [-12.732, 5.083, -14.638], [-0.415, 6.812, -14.494], [-6.636, 2.474, -13.572], [-11.88, 0.178, -13.158], [-13.097, 2.788, -13.195], [-10.655, 4.012, -13.151], [-2.553, 0.785, -12.913], [-9.08, 1.326, -12.945], [-1.347, 4.75, -12.857], [-8.006, 5.096, -12.926], [-5.739, 7.14, -12.768], [-4.102, 3.018, -12.654], [-14.7, 4.974, -12.771], [-15.831, 2.205, -12.64], [-3.725, 5.551, -12.254], [-0.525, 6.881, -11.567], [-10.066, 6.153, -11.621], [-13.986, 0.257, -11.58], [-1.856, 2.907, -11.12], [-5.872, 4.715, -11.534], [-9.186, 3.238, -11.092], [-12.426, 4.987, -11.12], [-11.375, 1.701, -11.05], [-7.665, 6.954, -10.961], [-4.303, 1.135, -10.802], [-6.63, 2.412, -10.86], [-13.907, 2.708, -10.759], [-15.833, 4.541, -10.419], [-12.182, 6.946, -8.985], [-15.977, 6.934, -8.84], [-9.96, 3.438, -8.696], [-1.971, 3.374, -8.669], [-5.969, 3.526, -8.658], [-3.983, 0.099, -8.595], [-7.998, -0.028, -8.541], [-13.982, 3.472, -8.441], [-10.114, 1.094, -7.877], [-11.942, 4.702, -7.848], [-3.958, 4.654, -7.849], [-14.028, 1.08, -7.765], [-1.909, 1.089, -7.778], [-6.0, 1.195, -7.727], [-7.978, 4.591, -7.75], [-0.004, 4.652, -7.756], [-6.02, 1.158, -5.325], [-8.027, 4.634, -5.325], [-2.007, 1.158, -5.325], [-4.013, 4.634, -5.325], [-14.047, 1.158, -5.325], [0.0, 4.634, -5.325], [-10.033, 1.158, -5.325], [-12.04, 4.634, -5.325], [-4.013, 2.317, -4.506], [-6.02, 5.793, -4.506], [0.0, 2.317, -4.506], [-2.007, 5.793, -4.506], [-12.04, 2.317, -4.506], [-14.047, 5.793, -4.506], [-8.027, 2.317, -4.506], [-10.033, 5.793, -4.506], [-4.013, 2.317, -2.048], [-6.02, 5.793, -2.048], [0.0, 2.317, -2.048], [-2.007, 5.793, -2.048], [-12.04, 2.317, -2.048], [-14.047, 5.793, -2.048], [-8.027, 2.317, -2.048], [-10.033, 5.793, -2.048], [-2.007, 3.476, -1.229], [-4.013, 6.951, -1.229], [-14.047, 3.476, -1.229], [0.0, 6.951, -1.229], [-10.033, 3.476, -1.229], [-12.04, 6.951, -1.229], [-6.02, 3.476, -1.229], [-8.027, 6.951, -1.229], [-2.007, 3.476, 1.229], [-4.013, 6.951, 1.229], [-14.047, 3.476, 1.229], [0.0, 6.951, 1.229], [-10.033, 3.476, 1.229], [-12.04, 6.951, 1.229], [-6.02, 3.476, 1.229], [-8.027, 6.951, 1.229], [0.0, 4.634, 2.048], [-2.007, 1.158, 2.048], [-12.04, 4.634, 2.048], [-14.047, 1.158, 2.048], [-8.027, 4.634, 2.048], [-10.033, 1.158, 2.048], [-4.013, 4.634, 2.048], [-6.02, 1.158, 2.048], [0.0, 4.634, 4.506], [-2.007, 1.158, 4.506], [-12.04, 4.634, 4.506], [-14.047, 1.158, 4.506], [-8.027, 4.634, 4.506], [-10.033, 1.158, 4.506], [-4.013, 4.634, 4.506], [-6.02, 1.158, 4.506], [-14.047, 5.793, 5.325], [0.0, 2.317, 5.325], [-10.033, 5.793, 5.325], [-12.04, 2.317, 5.325], [-6.02, 5.793, 5.325], [-8.027, 2.317, 5.325], [-2.007, 5.793, 5.325], [-4.013, 2.317, 5.325], [-6.009, 5.792, 7.727], [-8.08, 2.281, 7.733], [-2.01, 5.711, 7.754], [-10.06, 5.886, 7.782], [-12.049, 2.27, 7.803], [-14.102, 5.866, 7.802], [-0.064, 2.287, 7.826], [-4.007, 2.215, 7.86], [-14.092, 3.511, 8.564], [-6.022, 3.479, 8.557], [-3.976, 6.777, 8.686], [-7.975, -0.041, 8.687], [-0.131, 6.94, 8.723], [-2.048, 3.424, 8.721], [-10.03, 3.59, 8.741], [-12.085, 6.843, 8.909], [-8.19, 2.36, 10.34], [-11.988, 2.47, 10.431], [-10.175, 0.719, 10.722], [-13.703, 4.544, 10.796], [-6.236, 4.398, 10.856], [-8.389, 5.972, 11.072], [-3.576, 6.035, 11.062], [-0.899, 0.178, 11.133], [-2.174, 3.241, 11.228], [-14.028, 1.214, 11.385], [-10.004, 4.018, 11.454], [-5.392, 1.969, 11.724], [-11.863, 6.023, 11.658], [-15.855, 4.168, 11.938], [-7.603, 1.056, 12.482], [-5.729, 6.319, 12.734], [-7.462, 3.53, 12.942], [-3.122, 1.149, 12.78], [-4.383, 4.012, 12.905], [-14.984, 6.389, 13.019], [-1.8, 5.351, 12.989], [-10.105, 1.893, 13.112], [-0.364, 1.968, 13.054], [-13.659, 3.249, 13.184], [-12.551, 0.71, 13.526], [-11.271, 4.386, 13.679], [-8.323, 5.743, 13.76], [-5.287, 1.885, 14.529], [-15.825, 4.258, 14.726], [-2.459, 3.065, 14.725], [-10.513, 6.611, 14.953], [-3.783, 6.054, 14.812], [-13.226, 5.496, 14.972], [-1.172, 0.221, 14.896], [-7.914, 0.984, 15.04], [-14.539, 1.357, 15.056], [-6.26, 4.781, 15.023], [-9.243, 3.735, 15.107], [-11.896, 2.498, 15.25], [-3.345, 1.188, 16.282], [-1.796, 5.067, 16.286], [-4.302, 3.841, 16.294], [-5.837, 6.951, 16.369], [-0.452, 2.253, 16.352], [-15.316, 6.253, 16.413], [-13.949, 3.454, 16.447], [-7.27, 2.95, 16.477], [-8.297, 5.741, 16.491], [-11.342, 4.668, 16.568], [-9.879, 1.683, 16.549], [-12.382, 0.402, 16.591], [-3.826, 5.969, 17.54], [-2.38, 3.045, 17.627], [-1.339, 0.243, 17.567], [-6.275, 4.837, 17.674], [-5.304, 2.05, 17.582], [-10.3, 6.534, 17.724], [-9.295, 3.808, 17.759], [-7.806, 0.884, 17.722], [-13.39, 5.456, 17.767], [-11.909, 2.578, 17.81], [-15.931, 4.242, 17.677], [-14.437, 1.304, 17.695], [-5.787, 6.925, 19.101], [-4.398, 3.938, 19.092], [-3.282, 1.096, 19.022], [-8.327, 5.748, 19.134], [-7.18, 2.924, 19.164], [-12.424, 0.447, 19.163], [-11.272, 4.65, 19.195], [-9.829, 1.7, 19.15], [-15.387, 6.33, 19.118], [-13.937, 3.368, 19.134], [-1.872, 5.12, 19.063], [-0.468, 2.153, 19.092], [-3.841, 5.982, 20.554], [-2.391, 3.059, 20.565], [-1.385, 0.21, 20.556], [-6.328, 4.878, 20.618], [-5.259, 1.996, 20.57], [-10.304, 6.57, 20.581], [-9.228, 3.794, 20.547], [-7.798, 0.868, 20.568], [-13.436, 5.478, 20.538], [-11.866, 2.566, 20.539], [-15.938, 4.247, 20.524], [-14.396, 1.249, 20.582]]}}], "notes_on_the_results": {"notes": ["in its cell the two crystals have mixed, so the interface isn't abrupt: the barrier there is that of the mixed layer found, and not of the contact's own crystal and face, and the interface energy includes the heat of that reaction, as far as this thin cell and short search let it go", "the search could add or remove atoms at the chemical potentials given, as if from a reservoir, and the interface energy includes what that gained; had the two crystals been their only source, with pure elements left over, the same cells would give 0.04 J/m², or less if those elements reacted in turn"]}, "run_times": ["structure search with the learned potential PET-MAD (233 atoms): 1,500 s on 16 vCPUs (AMD EPYC).", "r²SCAN relaxation in our DFT code (233 atoms): 416 s on 60 vCPUs (Intel Xeon).", "r²SCAN single point in our DFT code (233 atoms): 963 s on 60 vCPUs (AMD EPYC)."]}